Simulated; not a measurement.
{"formula": "Cs2US2Br4", "space_group": "C2/m", "property": "spin–orbit splittings at the band edges", "method": {"name": "r²SCAN with spin–orbit coupling", "program": "dft", "known_error": "In our tests on 11 semiconductors with no atom heavier than tellurium, r²SCAN's split-off energies were typically 5% under the measured ones (in Carrier and Wei, arXiv:cond-mat/0403409), while its gaps are usually too narrow, and its spin splittings have had only one test against measurement (Sakano et al., arXiv:1205.3005)."}, "notes": ["The bands, and so the gap, were made self-consistent with spin–orbit coupling, with no atom moved.", "The crystal has an inversion, which with time reversal keeps every level twofold, so no band's spins are split.", "Coordinates of k are in the reciprocal axes of the conventional cell.", "The remaining notes are on the crystal's structure and ground state.", "Where empty 5f levels set the gap, that in r²SCAN+rVV10 can be far narrower than a hybrid functional's, and we haven't tested it against measurement.", "With spin–orbit coupling a gap in r²SCAN+rVV10 is usually too narrow, so it needn't be nearer the real one than the gap without."], "values": {"r²SCAN_gap_without_the_coupling_eV": 1.37, "r²SCAN_gap_with_the_coupling_eV": 1.09, "valence_top_at": "near k = (0, 0.67, 0)", "conduction_bottom_at": "zone-boundary point k = (0.5, 0.5, 0)", "valence_spin_splitting_meV": 0, "valence_spin_splitting_coefficient_α_eV_Å": 0, "conduction_spin_splitting_meV": 0, "conduction_spin_splitting_coefficient_α_eV_Å": 0}, "structure": {"cell": {"a": 12.857, "b": 7.688, "c": 6.199, "beta": 88.04}, "sites": [["Cs", "4i", 0.3324, 0, 0.2606], ["U", "2a", 0, 0, 0], ["S", "4i", 0.1484, 0, 0.7692], ["Br", "8j", 0.0895, 0.2568, 0.2436]], "relaxed_in": "r²SCAN+rVV10", "starting_structure": "a calculated one from the Alexandria database"}, "ground_state": {"method": "r²SCAN+rVV10", "program": "dft", "energy_above_hull_meV_per_atom": 113, "magnetic_order": "none"}, "notes_on_the_results": {"notes": ["Without the coupling, the valence edge at Γ has three levels within 288 meV. With it, the second pair of levels there lies 129 meV lower than the first, and the third 199 meV lower. The closest fit to one threefold level has a split-off energy of under 1 meV. That doesn't count as a value, since the fit misses one of the levels by 59 meV.", "Without the coupling, the conduction edge isn't a threefold level that lies clear of the other bands, so it gets no split-off energy."]}, "run_times": {"this_property": ["r²SCAN single point, 2 runs (9 atoms): 12 s (30 k-points) and 25 s (120 k-points) on 4 vCPUs (Intel Xeon).", "r²SCAN single point with band energies (9 atoms, 30 k-points, bands at 77 k-points): 10 s on 16 vCPUs (Intel Xeon).", "r²SCAN single point with band energies (9 atoms, 30 k-points, bands at 47 k-points): 23 s on 4 vCPUs (Intel Xeon).", "r²SCAN+SOC single point with band energies (9 atoms, 30 k-points, with a search for the band edges over many further k-points): 14 s on 16 vCPUs (Intel Xeon).", "Together these used 10 vCPU-minutes."]}}